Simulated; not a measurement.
{"formula": "Tl5IF4", "space_group": "C2/m", "property": "effective masses", "method": {"name": "r²SCAN+rVV10 without spin–orbit coupling or phonons, as the bare bands' conductivity masses, averaged over each edge's carriers at 300 K", "program": "The DFT code and BoltzTraP2 26.3.1", "known_error": "Without spin–orbit coupling, masses in compounds of Tl, Pb, Bi, Po or At can be far off, and in our tests on two lead chalcogenides were about four times the measured ones or more."}, "notes": ["A carrier's mass is the harmonic mean over directions.", "The distance to the next band is the least at one k-point, among the states within 0.1 eV of the edge.", "Spin–orbit coupling on its heavy atoms can change the masses markedly.", "Values are capped at 50 mₑ. A heavier mass is only rough, and the interpolation's noise can make it far too light.", "Coordinates of k are in the reciprocal axes of the conventional cell.", "The remaining notes are on the crystal's structure and ground state.", "Without spin–orbit coupling, the gap in r²SCAN+rVV10 of a halide of Tl or Pb is typically about 10% too narrow.", "With spin–orbit coupling a gap in r²SCAN+rVV10 is usually too narrow, so it needn't be nearer the real one than the gap without."], "caution": "Some of these results are doubtful; see the notes after them.", "structure": {"cell": {"a": 12.737, "b": 3.959, "c": 10.802, "beta": 117.52}, "sites": [["Tl", "2a", 0, 0, 0], ["Tl", "4i", 0.1892, 0, 0.8353], ["Tl", "4i", 0.3515, 0, 0.6397], ["I", "2c", 0, 0, 0.5], ["F", "4i", 0.2042, 0, 0.2366], ["F", "4i", 0.4541, 0, 0.1502]], "relaxed_in": "r²SCAN+rVV10", "starting_structure": "a calculated one from the Alexandria database"}, "values": {"electron_mass_mₑ": 0.32, "electron_masses_by_direction_mₑ": {"at 15° from [101]": 0.28, "along b": 0.31, "at 4° from [10−1]": 0.38}, "electron_density_of_states_mass_mₑ": 0.59, "effective_density_of_conduction_states_at_300_K_per_cm3": 1.1e+19, "conduction_bottom_at": "zone-boundary point k = (0.5, 0.5, −0.5)", "distance_to_the_next_conduction_band_eV": 1.25, "hole_mass_mₑ": 1.1, "hole_masses_by_direction_mₑ": {"along b": 0.36, "at 4° from a": "over 50", "at 4° from the normal to the ab plane": "over 50"}, "hole_density_of_states_mass_mₑ": 5.4, "effective_density_of_valence_states_at_300_K_per_cm3": 3.1e+20, "valence_top_at": "Γ", "distance_to_the_next_valence_band_eV": 0.14}, "ground_state": {"method": "r²SCAN+rVV10", "program": "dft", "energy_above_hull_meV_per_atom": 66, "magnetic_order": "none"}, "notes_on_the_results": {"notes": ["Holes, whose edge lies at Γ: 0.36 mₑ along b, 110 at 4° from a and 1300 at 4° from the normal to the ab plane, with a harmonic mean of 1.06. Their density-of-states mass, with all bands and valleys, is 5.35 mₑ. At the edge's own wavevector, the next band lies 0.25 eV lower. Among the states within 0.1 eV of the edge, that vertical distance falls to about 0.14 eV.", "With spin–orbit coupling the valence top is at the zone-boundary point k = (1, 0, −0.5), so the holes' masses may differ from these."]}, "run_times": {"this_property": ["r²SCAN+rVV10 single point with band energies, 5 runs (10 atoms, 36 k-points): from 9 s (bands at 82 k-points) to 18 s (bands at 320 k-points) on 16 vCPUs (Intel Xeon), summing to 67 s.", "r²SCAN+rVV10 single point with band energies (10 atoms, 36 k-points, bands at 1 k-point): 5 s on 4 vCPUs (Intel Xeon).", "BoltzTraP2, band interpolation and Boltzmann transport (10 atoms, 3 bands, 584 irreducible k-points): 10 s on 4 vCPUs (AMD EPYC).", "Together these used 19 vCPU-minutes."]}}